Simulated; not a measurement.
{"formula": "Sc3PdAl12", "space_group": "P4/mmm", "property": "plasma frequency and Fermi velocity", "method": {"name": "r²SCAN", "program": "The DFT code and BoltzTraP2 26.3.1", "known_error": "In our tests on 28 metals, its plasma frequencies missed the measured ones by 13% in the median and were mostly too high, most of all in the magnets Fe and FeSn, at 1.7 and 2.6 times the measured."}, "notes": ["BoltzTraP2 interpolated the bands from 207 irreducible k-points. The sums over the Fermi surface are at 300 K, without spin–orbit coupling. The plasma frequency is Drude's, unscreened. All electrons are taken to have one mean free path λ, which isn't calculated. Correlations that make electrons heavier are left out."], "values": {"plasma_frequency_eV": 4.33, "rms_fermi_velocity_1e5_m_per_s": 6.64, "resistivity_times_mean_free_path_1e-16_ohm_m2": 18.9, "lowest_plasma_frequency_eV": 3.07, "highest_plasma_frequency_eV": 4.84, "resistivity_times_mean_free_path_along_best_axis_1e-16_ohm_m2": 15.6, "resistivity_times_mean_free_path_along_worst_axis_1e-16_ohm_m2": 32.6}, "structure": {"cell": {"a": 4.053, "c": 16.152}, "sites": [["Sc", "1a", 0, 0, 0], ["Sc", "2g", 0, 0, 0.2538], ["Pd", "1b", 0, 0, 0.5], ["Al", "1c", 0.5, 0.5, 0], ["Al", "1d", 0.5, 0.5, 0.5], ["Al", "2h", 0.5, 0.5, 0.2556], ["Al", "4i", 0, 0.5, 0.1273], ["Al", "4i", 0, 0.5, 0.3849]], "relaxed_in": "r²SCAN", "starting_structure": "a calculated one from the Alexandria database"}, "ground_state": {"method": "r²SCAN", "program": "dft", "energy_above_hull_meV_per_atom": 50, "magnetic_order": "none"}, "notes_on_the_results": {"notes": ["The plasma frequency is 4.84 eV in the ab plane and 3.07 along c, with a root mean square of 4.33. On their own k-mesh, these sums have 0.27 states per eV and atom at the Fermi level.", "The resistivity times λ is 15.6 × 10⁻¹⁶ Ω m² in the ab plane and 32.6 along c, with a harmonic mean of 18.9."]}, "run_times": {"this_property": ["r²SCAN single point with band energies, 5 runs (16 atoms, 196 k-points): from 10 s (bands at 40 k-points) to 16 s (bands at 320 k-points) on 16 vCPUs (AMD EPYC), summing to 58 s.", "BoltzTraP2, band interpolation and Boltzmann transport, 3 runs (16 atoms, 7 bands): from 5 s (40 irreducible k-points) to 5 s (207 irreducible k-points) on 4 vCPUs (Intel Xeon), summing to 15 s.", "Together these used 16 vCPU-minutes."]}}